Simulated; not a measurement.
{"formula": "YPO4", "space_group": "P2_1/c", "property": "Seebeck coefficient against doping and temperature", "of": {"carriers": "holes"}, "method": {"name": "Boltzmann equation at a constant relaxation time, on HSE06's bands with spin–orbit coupling, as our own script fitted them to its levels and r²SCAN's", "program": "The DFT code and BoltzTraP2 26.3.1", "known_error": "In our only tests with gaps over 1 eV in r²SCAN, on three oxides and TiCoSb, whose gaps reach 2.2 eV, it fell short of all 14 measured coefficients, typically by a third."}, "notes": ["BoltzTraP2 interpolated the bands from 216 k-points that symmetry leaves distinct, and misses further points near the edges by about 2 meV.", "Each mass is that of one parabolic band with as many holes and the same conductivity or Seebeck coefficient.", "The values without an axis are for grains of all orientations side by side. In so low a symmetry the axes are the conductivity's principal ones, which are found anew at each doping and temperature.", "While one sign of carrier conducts, the coefficient depends on how the relaxation time changes with energy, and not on its length. The second set of values has scattering in proportion to the density of states, which in doped crystals missed measurements by more, nearly always falling short, and sometimes had the wrong sign.", "Doping only moves the Fermi level in the static crystal's bands, which is crude at 10²¹ per cm³. Phonon drag and polarons are left out, and whether the crystal can be so doped or so heated isn't calculated.", "The remaining notes are on the crystal's structure and ground state.", "The gap in r²SCAN is typically 20 to 30% too narrow, by our tests."], "caution": "Some of these results are doubtful; see the notes after them.", "structure": {"cell": {"a": 6.292, "b": 6.777, "c": 7.912, "beta": 126.18}, "sites": [["Y", "4e", 0.1887, 0.1522, 0.2816], ["P", "4e", 0.311, 0.6603, 0.1981], ["O", "4e", 0.1208, 0.6616, 0.6144], ["O", "4e", 0.1807, -0.0014, 0.7475], ["O", "4e", 0.3447, 0.5993, 0.028], ["O", "4e", 0.4054, 0.2085, 0.1178]], "relaxed_in": "r²SCAN", "starting_structure": "a calculated one from the Materials Cloud three-dimensional crystals database, as copied in the data set Massive Atomic Diversity"}, "values": {"net_doping_per_cm3": [1e+18, 1e+19, 1e+20, 1e+21], "seebeck_coefficient_microvolt_per_K": {"300 K": [733, 535, 337, 141], "600 K": [788, 590, 392, 193], "900 K": [818, 620, 421, 222]}, "seebeck_coefficient_with_scattering_by_density_of_states_microvolt_per_K": {"300 K": [699, 501, 306, 122], "600 K": [766, 568, 370, 173], "900 K": [800, 601, 403, 204]}, "seebeck_coefficient_by_axis_microvolt_per_K": {"best conducting": {"300 K": [728, 529, 332, 137], "600 K": [776, 578, 379, 178], "900 K": [802, 604, 405, 204]}, "second": {"300 K": [751, 552, 353, 148], "600 K": [810, 612, 414, 217], "900 K": [842, 644, 445, 247]}, "third": {"300 K": [724, 526, 330, 152], "600 K": [803, 605, 407, 212], "900 K": [837, 638, 440, 242]}}, "conductivity_over_relaxation_time_1e18_per_ohm_m_s": {"300 K": [0.0056, 0.056, 0.55, 5.1], "600 K": [0.0042, 0.042, 0.42, 3.9], "900 K": [0.0033, 0.033, 0.33, 3.1]}, "conductivity_over_relaxation_time_by_axis_1e18_per_ohm_m_s": {"best conducting": {"300 K": [0.011, 0.11, 1.1, 9.8], "600 K": [0.0079, 0.079, 0.78, 7.1], "900 K": [0.0057, 0.057, 0.57, 5.2]}, "second": {"300 K": [0.0041, 0.041, 0.41, 4.0], "600 K": [0.0036, 0.035, 0.35, 3.4], "900 K": [0.0031, 0.031, 0.31, 3.0]}, "third": {"300 K": [0.0016, 0.016, 0.16, 1.4], "600 K": [0.0013, 0.013, 0.13, 1.2], "900 K": [0.0011, 0.011, 0.11, 1.0]}}, "fermi_level_below_the_valence_band_top_eV": {"300 K": [-0.16, -0.1, -0.04, 0.03], "600 K": [-0.38, -0.26, -0.14, -0.01], "900 K": [-0.61, -0.43, -0.25, -0.06]}, "conductivity_mass_in_electron_masses": {"300 K": [5.0, 5.0, 5.1, 5.6], "600 K": [6.7, 6.7, 6.7, 7.2], "900 K": [8.6, 8.6, 8.6, 9.2]}, "seebeck_mass_in_electron_masses": {"300 K": [6.4, 6.4, 6.3, 5.6], "600 K": [4.9, 4.9, 4.9, 4.5], "900 K": [4.1, 4.1, 4.1, 3.9]}, "highest_power_factor_over_relaxation_time_1e10_W_per_m_K2_s": {"300 K": 11, "600 K": 15, "900 K": 15}, "doping_at_that_power_factor_per_cm3": {"300 K": 6e+20, "600 K": 1e+21, "900 K": 1e+21}, "seebeck_coefficient_at_that_power_factor_microvolt_per_K": {"300 K": 180, "600 K": 193, "900 K": 222}, "gap_of_these_bands_eV": 7.62}, "ground_state": {"method": "r²SCAN", "program": "dft", "energy_above_hull_meV_per_atom": 38, "magnetic_order": "none"}, "notes_on_the_results": {"notes": ["The holes are so heavy that they may hop rather than move in bands, which the calculation assumes.", "The bands are r²SCAN's, corrected by a fit to HSE06's own levels at 39 k-points. Near the edges the fit misses a point that is left out of it by about 3 meV, on average.", "The bands have a gap of 7.62 eV, against a gap of 6.40 eV in r²SCAN with spin–orbit coupling.", "Within 0.3 eV of their top, the valence bands have maxima at the zone-boundary point k = (0.5, 0, 0) (one valley). Here k is in the reciprocal axes of the conventional cell. Valleys with a barrier of under 15 meV between them count as one.", "The highest power factor is sought among the dopings of 10¹⁷ to 10²¹ per cm³ that give the coefficient the carriers' own sign, and leave the Fermi level within 0.5 eV of the gap. At 600 and 900 K it is still rising at one of those limits.", "The remaining notes are on the crystal's structure and ground state.", "The crystal lies 38 meV per atom above another structure of this formula, a measured one (COD 1530427) in space group I4_1/amd."]}, "run_times": {"this_property": ["r²SCAN+SOC single point with band energies, 6 runs (24 atoms, 36 k-points): from 16 s (bands at 9 k-points) to 68 s (bands at 81 k-points) on 16 vCPUs (AMD EPYC), summing to 3.7 min.", "Gaussian-process model of a hybrid's correction to the bands, 3 runs: 1 to 3 s each on 4 vCPUs (Intel Xeon), summing to 6 s.", "HSE06+SOC single point with band energies, 3 runs (24 atoms, 20 k-points, light settings): from 53 s (bands at 12 k-points) to 74 s (bands at 9 k-points) on 32 vCPUs (AMD EPYC), summing to 3.3 min.", "BoltzTraP2, band interpolation and Boltzmann transport (24 atoms, 22 bands, 216 irreducible k-points): 6 s on 4 vCPUs (Intel Xeon).", "BoltzTraP2, band interpolation and search for valleys (24 atoms, 22 bands, 216 irreducible k-points): 3 s on 4 vCPUs (Intel Xeon).", "Together these used 2.8 vCPU-hours."]}}